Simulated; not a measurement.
{"step": "Zn(C2H5)* + IrF6* → Zn(C2H5)F* + IrF5*", "face": "Ir(111)", "about": "Part of a network of reactions for the thermal atomic layer deposition of Ir on itself. The slab was cut from the crystal at rev-vdW-DF2's lattice (a = 3.859 Å), and is 11.1 Å thick, with its lowest 67% of atoms held. In rev-vdW-DF2's tests of this slab with Cl, CO and an adatom, a finer k-mesh than the energies' moved an energy of adsorption by up to 0.02 eV (1.0%), a wider cell (where the site was the same) by 0.05 eV (2.3%), and more held layers by 0.06 eV (2.9%), where the percentages are of those energies' mean size.", "method": "Plane-wave PAW DFT in our DFT code. rev-vdW-DF2 made the structures and vibrations, from starts that learned potentials proposed, and r²SCAN+rVV10, optB88-vdW and RPBE are single points on those structures. optB88-vdW is close kin to rev-vdW-DF2, so their agreement shows little, and RPBE has no dispersion, so it binds large fragments too weakly. A star marks what is adsorbed. Each fragment is alone in its cell on a clean face, where a film that grows is crowded and rough. Energies are electronic, with no zero-point energy unless they say so. The slab is Ir150, with its lowest 100 atoms held, in a cell of 1.61 nm² by 30 Å, with a dipole correction. Its k-mesh is 2×2 shifted for structures and 3×3 shifted for energies, which are extrapolated from a Gaussian smearing of 0.2 eV. Each energy had a search for lower electronic states. rev-vdW-DF2's also tested for a magnet, and the other methods have spin only where it found one. Wavenumbers are with the slab held still, so by the reduced mass the stretch of a bond to one of its atoms is too low, by up to about half where that atom is much the lighter. Reactants and products are each at their lowest found, and apart, from runs that aren't among those timed here. For a metal complex that any cycle doses, a whole silane, H2, O2, O3 and N2O, that is only among the forms in which it lands from the gas. Atoms count as bonded within 1.22 times the sum of their covalent radii plus 0.1 Å, and hollows of different stacking aren't told apart.", "search": "The learned potential PET-MAD began 18 scans and 40 guesses with the bonds half made, and refined the lowest, which it also tried at 24 other places. Another learned potential climbed from 32 copies of the lowest tops. DFT tried 2 of the lowest paths, and a lower one may exist. Moves between sites and conformers are taken to be faster than the step. One calculator jumped between all these structures, which is the likely cause of any warning on its trajectory's energy.", "known_errors": ["Against 15 barriers of small molecules on Ru, Rh, Ir and NiAl, derived from measurements (three are those of functionals that match molecular beams, one of them RPBE), the mean absolute error was 0.41 eV (46% of the mean size) in rev-vdW-DF2, 0.50 (55%) in r²SCAN+rVV10, 0.35 (39%) in optB88-vdW and 0.16 (18%) in RPBE. On average rev-vdW-DF2 put the 7 from the gas 0.56 eV (77%) too low, the 5 splittings on the surface 0.29 eV (31%) too low and the 3 recombinations 0.28 eV (22%) too high. In rev-vdW-DF2, 29 differences between them of over 0.2 eV (0.87 on average) were 58% off, and 86% had the right sign. So rev-vdW-DF2 missed our pass mark (0.2 eV and 25%, with differences under 50% off and 85% right in sign). RPBE met it. Trends between faces are barely tested. No measured case had a halogen, a precursor or a large ligand, or was on Mo or a silicide.", "In all 26 whole reactions that were checked against tabulated enthalpies (of metal halides, carbonyls and RuO₄), all four methods put the way from the gaseous precursor to the film too far uphill, by a mean 1.6 to 1.9 eV a molecule (47% to 57% of the mean size). Their spread doesn't show this error, and how it's shared among the steps is unknown.", "A random 162 steps were searched again on PET-MAD alone, about three times as hard and from another seed. In rev-vdW-DF2 its top was over 0.1 eV lower (about 14% of a typical barrier) in 24, and that much higher in 11. Only 10 of the lower ones were converged saddles that lead to the products, and those were at most 0.5 eV lower.", "As a test of the program alone, VASP made r²SCAN+rVV10 single points on the same structures for 1099 steps of smaller fragments without spin. Its barriers differed from our DFT code's by a mean 0.004 eV (0.6% of their mean size), and by at most 0.03."], "outcome": "The top is a saddle that was converged on DFT's forces, with a negative curvature along its mode. DFT relaxations from its two sides gave the structures before and after it. Those could stop at 0.05 eV/Å, so either may be a shelf and no true minimum.", "top_above_the_reactants_eV": {"rev-vdW-DF2": 0.72, "r²SCAN+rVV10": 0.64, "optB88-vdW": 0.64, "RPBE": 1.01, "range": "0.37 eV, 49% of their mean size (0.08 eV without RPBE)"}, "reaction_energy_eV": {"rev-vdW-DF2": -0.92, "r²SCAN+rVV10": -1.09, "optB88-vdW": -0.88, "RPBE": -0.34, "range": "0.75 eV, 93% of their mean size (0.21 eV without RPBE)", "signs": "agree"}, "rates": {"about": "By transition-state theory, at kT/h over the highest in free energy of the top and the two sides, with no tunnelling, diffusion or count of equivalent paths. Where two fragments meet, a constant is per site, and is to be multiplied by both coverages. The adsorbate's atoms vibrate harmonically on a rigid slab, with imaginary modes and those under 50 cm⁻¹ raised to that, which understates the entropy of what is loosely bound.", "°C": [200, 300, 400], "forward": {"rev-vdW-DF2_zero_point_change_to_the_top_eV": -0.05, "rev-vdW-DF2_prefactor_over_the_top_at_300_°C_per_s": "6.7e+12", "log10_rate_constant_per_s": {"rev-vdW-DF2": [5.7, 7.0, 7.9], "r²SCAN+rVV10": [6.5, 7.7, 8.5], "optB88-vdW": [6.5, 7.6, 8.4], "RPBE": [2.6, 4.4, 5.7], "range": [3.9, 3.3, 2.8], "range_without_RPBE": [0.8, 0.7, 0.6]}}, "backward": {"rev-vdW-DF2_zero_point_change_to_the_top_eV": -0.02, "rev-vdW-DF2_prefactor_over_the_top_at_300_°C_per_s": "6.0e+12", "log10_rate_constant_per_s": {"rev-vdW-DF2": [-4.5, -1.4, 0.7], "r²SCAN+rVV10": [-5.5, -2.3, 0.0], "optB88-vdW": [-3.2, -0.4, 1.6], "RPBE": [-1.4, 1.1, 2.8], "range": [4.1, 3.4, 2.8], "range_without_RPBE": [2.3, 1.9, 1.6]}}}, "in_rev-vdW-DF2": {"apart": {"Zn(C2H5)*": "Zn to 3 Ir", "IrF6*": "F to 1 Ir (×3)", "IrF5*": "Ir to 2 Ir; F to 1 Ir (×4)", "Zn(C2H5)F*": "Zn to 2 Ir; F to 1 Ir"}, "along_the_path": {"before": {"eV_against_the_top_on_the_structures_mesh": -0.93, "parting_Ir9–F14_Å": 1.9, "forming_Zn1–F14_Å": 3.35, "bonded": "Zn to 3 Ir; F to 1 Ir (×3)"}, "top": {"eV_against_the_top_on_the_structures_mesh": 0.0, "parting_Ir9–F14_Å": 2.57, "forming_Zn1–F14_Å": 1.92, "bonded": "Zn to 3 Ir; F to 1 Ir (×3)"}, "after": {"eV_against_the_top_on_the_structures_mesh": -0.4, "parting_Ir9–F14_Å": 3.38, "forming_Zn1–F14_Å": 2.04, "bonded": "Zn to 2 Ir; F to 1 Ir (×4)"}}, "at_the_top": {"bonds_to_the_slab_Å": {"Zn1–Ir(s)": [2.6, 2.76, 3.01], "F12–Ir(s)": [2.08], "F13–Ir(s)": [2.08], "F15–Ir(s)": [2.35]}, "own_bonds_Å": {"Zn1–C2": 2.0, "C2–C5": 1.51, "Ir9–F10": 1.9, "Ir9–F11": 1.9, "Ir9–F12": 2.01, "Ir9–F13": 2.0, "Zn1–F14": 1.92, "Ir9–F15": 1.96}, "bader_charge_e": -0.86, "bader_charges_e": {"Zn1": 0.8, "C2": -0.23, "C5": 0.03, "Ir9": 1.9, "F10": -0.52, "F11": -0.52, "F12": -0.58, "F13": -0.58, "F14": -0.69, "F15": -0.53}, "work_function_eV": {"clean": 5.75, "with_it": 6.3}, "d_band_centre_of_the_bonded_atoms_when_clean_eV": -2.13, "moment_of_the_cell_μB": 0.65, "largest_move_of_a_slab_atom_Å": 0.06, "wavenumbers_cm-1": "151i 14i 24 42 50 59 63 72 76 87 92 112 124 134 145 163 216 217 226 231 239 319 347 374 440 454 476 479 589 600 618 874 903 1006 1063 1197 1340 1392 1399 1411 2866 2922 2938 2950 3007", "structure_Å": "Zn1 0.00 0.00 2.29; C2 1.35 -0.29 3.74; H3 1.36 0.69 4.23; H4 0.78 -1.00 4.36; C5 2.72 -0.80 3.39; H6 2.69 -1.73 2.78; H7 3.30 -1.04 4.29; H8 3.31 -0.06 2.82; Ir9 -3.94 1.78 3.32; F10 -3.37 3.01 4.64; F11 -4.79 0.70 4.63; F12 -2.84 2.92 2.08; F13 -4.42 0.28 2.08; F14 -1.81 0.48 2.70; F15 -5.42 2.66 2.38; Ir(s) 1.20 0.42 0.02; Ir(s) -0.19 -1.97 0.02; Ir(s) -1.54 0.40 0.03; Ir(s) -2.89 2.81 0.01; Ir(s) -4.30 0.38 0.00; Ir(s) -5.66 2.79 0.05"}}, "notes": ["IrF6* is taken as it lands from the gas, with no full bond from its Ir to the slab. A form with one may be much lower, and may be the one in which it lands on another face.", "Whatever has over nine atoms other than H is in a wider cell than the rest. Each energy is taken against its own cell's clean slab."], "notes_on_the_results": {"doubts": ["The minimum just before the top, with the reactants side by side, lies 0.21 eV below them apart, so the barrier from there is that much higher."]}, "run_times": ["a search for a fragment's poses with the learned potential PET-MAD (158 atoms): 893 s on 16 vCPUs (Intel Xeon).", "a search for a step's saddles with the learned potential PET-MAD (165 atoms): 6,373 s on 16 vCPUs (Intel Xeon).", "rev-vdW-DF2 search for a saddle and its ends in our DFT code, with the learned potential PET-MAD choosing the steps (165 atoms): 4,253 s on 16 vCPUs (AMD EPYC).", "rev-vdW-DF2 relaxation of a slab in our DFT code (150 atoms): 177 s on 16 vCPUs (AMD EPYC).", "a run of our DFT code that needed more memory, 2 runs (150 to 165 atoms): 260 to 313 s each on 16 vCPUs (AMD EPYC).", "rev-vdW-DF2 single point on a slab in our DFT code, with a search for lower electronic states, 2 runs (150 to 165 atoms): 962 to 2,324 s each on 32 vCPUs (AMD EPYC).", "r²SCAN+rVV10 single point on a slab in our DFT code, with a search for lower electronic states (150 atoms): 475 s on 16 vCPUs (AMD EPYC).", "optB88-vdW single point on a slab in our DFT code, with a search for lower electronic states (150 atoms): 189 s on 16 vCPUs (AMD EPYC).", "RPBE single point on a slab in our DFT code, with a search for lower electronic states (150 atoms): 123 s on 16 vCPUs (AMD EPYC).", "rev-vdW-DF2 single point on a slab in our DFT code, with a search for lower electronic states (150 atoms): 111 s on 16 vCPUs (AMD EPYC).", "searches for saddles and their ends with a learned potential, and not DFT (165 atoms): 32 s on one shared H100.", "r²SCAN+rVV10 single point on a slab in our DFT code, with a search for lower electronic states (165 atoms): 1,900 s on 32 vCPUs (Intel Xeon).", "optB88-vdW single point on a slab in our DFT code, with a search for lower electronic states (165 atoms): 1,755 s on 32 vCPUs (Intel Xeon).", "RPBE single point on a slab in our DFT code, with a search for lower electronic states (165 atoms): 739 s on 32 vCPUs (AMD EPYC).", "rev-vdW-DF2 force constants of an adsorbate by finite differences in our DFT code, 3 runs (165 atoms): 1,904 to 3,871 s each on 16 vCPUs (AMD EPYC, Intel Xeon)."]}